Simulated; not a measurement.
{"formula": "MnSnF4", "space_group": "I4_1md", "property": "band gap", "method": {"name": "HSE06, without phonons or spin–orbit coupling, but for the values that name the coupling", "program": "dft"}, "notes": ["HSE06's band edges were sought on its k-mesh, at points where the ground state's bands lie at or near their edges, and where its own levels pointed to a narrower gap. So a place that symmetry doesn't fix is usually taken from those bands, and is only rough.", "Excitations within a partly filled d shell can absorb light far below this gap.", "That is with the moments along c, and is only an estimate, since a magnet's band edges may be other states in the two methods.", "Coordinates of k are in the reciprocal axes of the conventional cell.", "The remaining notes are on the crystal's structure and ground state.", "r²SCAN+U can choose the wrong magnetic order, or give one to a crystal that really has none."], "caution": "The crystal's structure or ground state is in some doubt; see the notes after the results.", "values": {"band_gap_eV": 4.61, "gap_type": "indirect", "valence_top_at": "near k = (0.48, 0, 0)", "conduction_bottom_at": "near k = (0.31, 0.3, 0.56)", "least_direct_gap_eV": 4.72, "least_direct_gap_at": "near k = (0.5, 0.24, 0.5)", "band_gap_with_spin_orbit_eV": 4.54, "sizes_of_the_largest_moments_within_atomic_spheres_μB": {"Mn": 4.27}}, "structure": {"cell": {"a": 7.276, "c": 7.194}, "sites": [["Mn", "4a", 0, 0, 0], ["Sn", "4a", 0, 0, 0.5025], ["F", "8b", 0, 0.1801, 0.7596], ["F", "8b", 0, 0.2061, 0.2064]], "relaxed_in": "r²SCAN+U (U = 1.7 eV on Mn)", "starting_structure": "a calculated one from the Alexandria database"}, "ground_state": {"method": "r²SCAN+U", "program": "dft", "energy_above_hull_meV_per_atom": 104, "band_gap_eV": 3.72, "band_gap_with_spin_orbit_eV": 3.66, "magnetic_order": "antiferromagnetic"}, "notes_on_the_results": {"notes": ["The gap with spin–orbit coupling is HSE06's, less the 0.07 eV that the coupling takes from the gap in r²SCAN+U on this structure.", "The remaining notes are on the crystal's structure and ground state.", "Another structure of this formula, one from Alexandria in space group P-1, lies 86 meV per atom below the crystal."], "on_the_method": {"known_error": "We have no test on such salts of divalent manganese, and in our tests on ten ionic halides without moments, to which it gave 4 to 6 eV, HSE06 was 1.1 to 2.6 eV narrower than the measured band gap."}}, "run_times": {"this_property": ["HSE06 single point with band energies (12 atoms, 3×3×3 k-mesh, bands at 8 k-points, spin-polarised): 74 s on 16 vCPUs (Intel Xeon)."]}}